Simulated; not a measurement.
{"defect": "interstitial F", "place": "5.4 Å into the amorphous HfO₂ from interface 1, amorphous InGa₃Zn₂O₈ under amorphous HfO₂", "stack": "amorphous HfO₂ on amorphous InGa₃Zn₂O₈", "series": ["interstitial F in a stack of amorphous HfO₂ on amorphous InGa₃Zn₂O₈, by its depth at interface 1, amorphous InGa₃Zn₂O₈ under amorphous HfO₂"], "model": "The clean cell has 260 atoms and is 11.0 × 11.0 Å in the plane. It repeats 14 Å of amorphous InGa₃Zn₂O₈ and 12 Å of amorphous HfO₂, with no vacuum. The periodic stack has 14 Å of amorphous InGa₃Zn₂O₈ and 12 Å of amorphous HfO₂, with two abrupt interfaces and no hydrogen. Both glasses were melted and quenched together, with walls to keep their cations from mixing, on the learned potential NEP89, and then annealed on the learned potential PET-MAD, while a restraint kept the layers from polarising along the normal. This one was chosen from 8 that r²SCAN relaxed, by their energies, gaps, built-in fields and odd coordinations. It was quenched as InGaZnO₄, and Ga then replaced half of the In, evenly in depth and on the sites with fewer neighbours. r²SCAN aged it by keeping whichever of 601 local disturbances lowered it, and relaxed its atoms and its period at a fixed area. The glass rearranged on that replacement, with atoms moving by up to 2.3 Å, so a site may have other neighbours than in the InGaZnO₄ stack. It is one model of many possible local structures.", "method": "Plane-wave PAW DFT in our DFT code, with waves that fade out about a cutoff of 510 eV and end at 561, the one k-point (¼, ¼, ¼) and 0.01 eV of Gaussian smearing. The meta-GGA r²SCAN and the screened hybrid HSE06 each relaxed all the atoms, at a fixed lattice. The learned potential PET-MAD, which knows no charge, relaxed 74 starts near this site and proposed 28 forms. Rough neutral single points, and then the relaxed states' orbitals, suggested which charges could be stable with the Fermi level between about 0.3 and 4.9 eV on HSE06's scale below. No charge past ±4 was tried, nor past ±2 in a cell that differs from the clean one only by an O atom or an added H. r²SCAN relaxed the likeliest forms, and some that were built by rule, with the charge +1, 0 or −1. In each charge that it held, it also relaxed any new form among the lowest two that another learned potential found from those forms and 32 or more distortions. That search had two rounds, whose starts and forms are counted together, repeats included. The second had more and other distortions, and handed up to twice as many forms to r²SCAN. HSE06 relaxed the lowest of them and further starts, with the charge +2, +1, 0 or −1. Each charge's lowest state was then solved again, in every functional, with a free spin and a search for lower electronic states. A charge counts only if it stays at the defect. Its periodic images are removed by this study's own solution of Komsa and Pasquarello's model, with a Gaussian charge and a fitted dipole between layers of calculated permittivity, lined up at the far atoms. As a check, HSE06 relaxed each state again in a cell of twice the area, without that search. A layer's band edges are calculated apart, in the same functional on a k-mesh, and lined up by the potential at its inner atoms. They are the bulk material's, and lack a thin layer's confinement, though a monolayer's are those of the lone sheet. A crystal's have r²SCAN's shift from spin–orbit coupling, which nothing else has, and a glass's lie in the tails of its bands. No energy has vibrations or temperature.", "known_errors": "Against 10 measured levels of dangling bonds at Si and SiC under SiO₂, HSE06 was 0.58 eV off on average (28% of the gap). That failed our check, as it did no better between like cases than predicting no change. On Si its +1/0 levels were on average 0.31 eV too low (28%), and its 0/−1 levels 0.13 eV too high (12%). On SiC those of a C adatom over a second-layer C, which may not be the measured centre, were 2.01 eV too high (62%). Against 46 measured levels of main-group defects in bulk crystals, placed in the middle of such stacks' channels, HSE06 gave a value for 43, and was 0.13 eV off on average (7% of the gap). That missed our marks, but beat predicting no change between like cases. Against 24 measured levels of transition metals placed likewise, HSE06 was 0.18 eV off on average (13% of the gap). That passed our check. Against 9 measured levels in insulators, which are less surely assigned, HSE06 gave a value for 7, and was 0.54 eV off on average (8% of the insulator's calculated gap), mostly too low. That missed our marks, but beat predicting no change between like cases. Against 36 measured valence offsets at insulators, HSE06 was 0.73 eV off on average (36% of their size), mostly too low. That missed our marks, but beat predicting no change between like cases. HSE06's isotropic hyperfine couplings were a median of 22% from 9 measured ones. That missed our marks, but beat predicting no change between like cases. A 4×4 k-mesh moved r²SCAN's formation energies of seven defects by up to 0.03 eV (about 1%) in a stack on Si that is 12 Å wide, and a Si vacancy's by 0.18 eV (about 5%) in one of 11 Å. The search for forms had one round unless the method says two, and it can miss a lower one, above all in a glass. After one round, a harder search put some charge over 0.1 eV lower in r²SCAN in 18 of 70 random defects, by 0.55 eV on average (19% of those formation energies) and up to 1.3. After two, a third round did so in 8 of 50 others, by 0.47 eV on average (23% of those formation energies) and up to 1.0. A state with fewer than two unpaired electrons had our DFT code's light search for lower electronic states, and its standard one lowered none of 180 such states. In 139 defects, VASP's r²SCAN levels on the same structures differed by 0.02 eV on average (0.8% of the first layer's HSE06 gap).", "notes": ["In HSE06 these atoms have left their sites in the clean stack, by up to 2.2 Å: in charge +1, O221; in charge 0, O248. The energies and levels of such a charge include that rearrangement.", "In HSE06's charge +1 the stack's own anions have bonded to each other (O187–O254), which takes two holes. A level that makes such a bond may be the stack's own, and the search reaches it beside only some defects.", "In HSE06's charge +1 and 0 the added atom has pushed one of the stack's own over 2 Å away. The place given is the added atom's, and the trap may lie several Å from it.", "The defect may have further levels in its own layer's wider gap, since a charge whose orbital lies in the bands of amorphous InGa₃Zn₂O₈ can't be kept on it here.", "In HSE06 the valence band of amorphous HfO₂ reaches into the gap of amorphous InGa₃Zn₂O₈, to 0.52 eV, so a level or a Fermi level under that lies in that band.", "In the cell of twice the area, the stack rearranged far from the defect in charge 0, so that gives no check."], "conventions": "Edges, levels and orbitals count from each functional's own valence edge of amorphous InGa₃Zn₂O₈, where that layer comes nearest to the defect. A formation energy has the Fermi level there, and exchanges atoms with F₂ molecules. Atoms keep their numbers in the clean stack. The near atoms' places count from the defect's centre, with z across the layers. Each is at its periodic image nearest that, so a bond may cross the cell's edge. An IAO charge is an atom's charge in our DFT code's intrinsic atomic orbitals. A distortion includes any shift of whole layers against each other, which so small a cell can exaggerate.", "band_edges_eV": {"HSE06": {"amorphous InGa₃Zn₂O₈": {"valence": 0.0, "conduction": 2.86}, "amorphous HfO₂": {"valence": 0.52, "conduction": 6.08}}, "HISS": {"amorphous InGa₃Zn₂O₈": {"valence": 0.0, "conduction": 3.81}, "amorphous HfO₂": {"valence": 0.57, "conduction": 6.93}}, "TASK": {"amorphous InGa₃Zn₂O₈": {"valence": 0.0, "conduction": 2.71}, "amorphous HfO₂": {"valence": 0.38, "conduction": 5.69}}, "r²SCAN": {"amorphous InGa₃Zn₂O₈": {"valence": 0.0, "conduction": 1.71}, "amorphous HfO₂": {"valence": 0.4, "conduction": 4.85}}}, "lowest held charges as the Fermi level rises through the gap of amorphous InGa₃Zn₂O₈": {"HSE06": ["+1", "−1"], "HISS": ["+1", "−1"], "TASK": ["+1", "−1"], "r²SCAN": ["+1", "−1"]}, "charge_transition_levels": [{"charges": "+1/0", "eV": {"HSE06": 2.79, "TASK": 2.13, "r²SCAN": 1.71}, "against amorphous InGa₃Zn₂O₈": {"in the gap": ["HSE06", "TASK"], "over the conduction edge": ["r²SCAN"]}, "in_HSE06": {"both_charges_can_be_the_lowest": false, "note": "The two charges differ in their bonds, so the distortion and any relaxation energy include that rebonding, which may have a barrier.", "from the edges of amorphous InGa₃Zn₂O₈, eV": {"over_valence": 2.79, "under_conduction": 0.07}, "from the edges of amorphous HfO₂, eV": {"over_valence": 2.26, "under_conduction": 3.29}}}, {"charges": "+1/−1", "eV": {"HSE06": 1.74, "HISS": 2.19, "TASK": 0.85, "r²SCAN": 0.79}, "against amorphous InGa₃Zn₂O₈": {"in the gap": ["HSE06", "HISS", "TASK", "r²SCAN"]}, "in_HSE06": {"both_charges_can_be_the_lowest": true, "mass_weighted_distortion_angstrom_root_u": 29.7, "note": "The two charges differ in their bonds, so the distortion and any relaxation energy include that rebonding, which may have a barrier.", "from the edges of amorphous InGa₃Zn₂O₈, eV": {"over_valence": 1.74, "under_conduction": 1.12}, "from the edges of amorphous HfO₂, eV": {"over_valence": 1.22, "under_conduction": 4.34}, "eV in a cell of twice the area": 1.8}}, {"charges": "0/−1", "eV": {"HSE06": 0.69, "TASK": -0.43, "r²SCAN": -0.13}, "against amorphous InGa₃Zn₂O₈": {"in the gap": ["HSE06"], "under the valence edge": ["TASK", "r²SCAN"]}, "in_HSE06": {"both_charges_can_be_the_lowest": false, "note": "The two charges differ in their bonds, so the distortion and any relaxation energy include that rebonding, which may have a barrier.", "from the edges of amorphous InGa₃Zn₂O₈, eV": {"over_valence": 0.69, "under_conduction": 2.17}, "from the edges of amorphous HfO₂, eV": {"over_valence": 0.17, "under_conduction": 5.38}}}], "U = E(q+1) + E(q−1) − 2E(q), in eV, by q": {"0": {"HSE06": -2.09, "TASK": -2.57, "r²SCAN": -1.84}}, "charge_states": [{"charge": "+1", "formation_energy_eV": {"HSE06": -3.48, "HISS": -4.13, "r²SCAN": -2.76}, "in_HSE06": {"net_spin_moment_mu_B": 0, "atoms": [{"atom": "F261", "bonds_angstrom": {"Hf164": 2.096, "Hf167": 2.3}, "bond_angles_degrees": [112.9], "iao_charge": -0.51}, {"atom": "Hf156", "bonds_angstrom": {"O247": 2.06, "O226": 2.075, "O183": 2.093, "O221": 2.123, "O216": 2.171, "O108": 2.312, "O246": 2.369}, "iao_charge": 1.6, "iao_charge_in_the_clean_stack": 1.59}, {"atom": "O254", "bonds_angstrom": {"O187": 1.455, "Hf172": 2.132, "Hf165": 2.153}, "bond_angles_degrees": [74.3, 93.4, 133.4], "iao_charge": -0.41, "iao_charge_in_the_clean_stack": -0.77}, {"atom": "Hf164", "bonds_angstrom": {"O248": 2.043, "O88": 2.072, "F261": 2.096, "O198": 2.122, "O117": 2.169, "O73": 2.316, "O201": 2.46}, "iao_charge": 1.65, "iao_charge_in_the_clean_stack": 1.61}, {"atom": "O221", "bonds_angstrom": {"Hf167": 2.058, "Hf176": 2.079, "Hf156": 2.123}, "bond_angles_degrees": [109.4, 116.8, 132.4], "iao_charge": -0.77, "iao_charge_in_the_clean_stack": -0.77}, {"atom": "Hf167", "bonds_angstrom": {"O221": 2.058, "O92": 2.066, "O201": 2.078, "O139": 2.096, "O243": 2.192, "F261": 2.3, "O246": 2.34}, "iao_charge": 1.59, "iao_charge_in_the_clean_stack": 1.52}, {"atom": "Hf176", "bonds_angstrom": {"O208": 2.069, "O221": 2.079, "O131": 2.083, "O126": 2.088, "O138": 2.107, "O216": 2.147}, "iao_charge": 1.58, "iao_charge_in_the_clean_stack": 1.56}], "new_bonds_angstrom": {"O73–Hf164": 2.32, "Hf156–O221": 2.12, "Hf164–F261": 2.1, "Hf165–O254": 2.15, "Hf167–F261": 2.3, "Hf172–O254": 2.13, "Hf178–O242": 2.37, "O187–O254": 1.46}, "broken_bonds_angstrom": {"Hf156–O254": 4.27, "Hf164–O221": 4.52, "Hf167–O254": 2.99, "Hf176–O254": 3.57}, "largest_move_of_a_host_atom_angstrom": {"within 5 Å": 2.46, "beyond": 0.37}, "included_correction_for_periodic_images_eV": 0.05, "near_atoms_angstrom": {"O248": [0.25, 0.08, -0.33], "Hf153": [1.41, -0.27, 1.43], "Hf164": [-0.98, -0.99, -1.56], "Hf168": [1.1, 1.73, -1.27], "O135": [0.03, 0.95, 2.29], "F261": [-1.77, -1.93, 0.14], "O202": [0.78, -2.24, 1.23], "O120": [2.1, 1.7, 0.5], "O88": [0.51, -2.42, -1.39], "O73": [-0.2, 0.84, -2.74], "O127": [2.77, -0.98, -0.11], "O198": [-2.59, 0.39, -1.46], "O239": [-0.56, 2.92, -1.2], "O126": [-1.45, -1.78, 2.87], "Hf163": [2.01, -3.11, -0.09], "O184": [1.07, -1.03, 3.46], "Hf146": [-1.93, 2.07, -2.59], "O117": [-0.6, -1.77, -3.55], "O208": [-2.78, 0.47, 3.02], "O131": [-4.23, -0.36, 0.73], "O201": [-2.55, -2.82, -2.06], "Hf176": [-3.43, -1.38, 2.36], "O92": [-1.09, -4.63, 0.69], "Hf167": [-2.75, -3.96, -0.33], "Hf165": [4.7, -1.13, 0.96], "O221": [-3.42, -3.27, 1.49], "O187": [5.48, -1.74, -1.52], "O139": [-2.07, 5.41, -1.46], "O254": [-5.42, -2.59, -0.35], "O247": [-1.82, -4.61, 3.5], "O216": [-3.86, -2.78, 3.93], "O246": [-3.38, 5.17, 0.92], "O138": [-5.49, -1.21, 2.78], "Hf172": [4.8, -3.83, -1.9], "O183": [-3.82, 4.24, 3.49], "Hf156": [-3.81, -4.73, 2.98], "O243": [-4.49, -4.97, -1.2], "O226": [5.39, -5.02, 2.0], "O108": [-4.89, -5.04, 5.0]}}, "change of HSE06's formation energy in a cell of twice the area, eV": -0.04, "higher_forms_without_the_electronic_search": {"HSE06": [{"eV_higher": 0.14, "net_spin_moment_mu_B": 0, "new_bonds_angstrom": {"O73–Hf164": 2.31, "Hf156–O221": 2.19, "Hf164–F261": 2.13, "Hf165–O254": 2.56, "Hf167–F261": 2.33, "Hf176–F261": 2.66, "Hf178–O242": 2.52, "O221–O254": 1.45}, "broken_bonds_angstrom": {"Hf156–O254": 3.21, "Hf164–O221": 4.58}}], "r²SCAN": [{"eV_higher": 0.08, "net_spin_moment_mu_B": 0, "new_bonds_angstrom": {"O73–Hf164": 2.3, "Hf156–O221": 2.19, "Hf164–F261": 2.14, "Hf165–O254": 2.54, "Hf167–F261": 2.34, "Hf176–F261": 2.62, "Hf178–O242": 2.48, "O221–O254": 1.49}, "broken_bonds_angstrom": {"Hf156–O254": 3.24, "Hf164–O221": 4.58}}, {"eV_higher": 0.3, "net_spin_moment_mu_B": 0, "new_bonds_angstrom": {"O73–Hf164": 2.3, "Hf164–F261": 2.12, "Hf173–O201": 2.47, "Hf176–F261": 2.33, "Hf178–O242": 2.45, "O201–O221": 1.48}, "broken_bonds_angstrom": {"Hf164–O201": 3.23, "Hf176–O221": 3.86}}, {"eV_higher": 0.39, "net_spin_moment_mu_B": 0, "new_bonds_angstrom": {"O64–Hf173": 2.18, "O73–O248": 1.49, "O89–Hf174": 2.3, "Hf146–O248": 2.18, "Hf153–F261": 2.21, "Hf164–F261": 2.32, "Hf168–F261": 2.32}, "broken_bonds_angstrom": {"O64–Hf180": 2.96, "O89–Hf173": 2.94, "O109–Hf147": 3.15, "Hf153–O248": 4.36}}, {"eV_higher": 1.35, "net_spin_moment_mu_B": 0, "new_bonds_angstrom": {"Hf141–F261": 2.15, "Hf153–F261": 2.2, "O184–O202": 1.49}, "broken_bonds_angstrom": {"Hf141–O184": 2.88}}]}}, {"charge": "0", "formation_energy_eV": {"HSE06": -0.69, "r²SCAN": -1.04}, "in_HSE06": {"net_spin_moment_mu_B": 1, "atoms": [{"atom": "F261", "bonds_angstrom": {"Hf153": 2.137, "Hf164": 2.312, "Hf168": 2.343}, "bond_angles_degrees": [102.1, 110.2, 137.7], "iao_charge": -0.49}, {"atom": "O73", "bonds_angstrom": {"Zn57": 1.941, "Hf168": 2.138, "Hf146": 2.208}, "bond_angles_degrees": [92.4, 113.1, 114.7], "iao_charge": -0.61, "iao_charge_in_the_clean_stack": -0.92}, {"atom": "O64", "bonds_angstrom": {"Hf146": 2.098, "Hf173": 2.102, "Hf159": 2.205}, "bond_angles_degrees": [99.0, 102.2, 149.0], "iao_charge": -0.79, "iao_charge_in_the_clean_stack": -0.82}, {"atom": "Hf180", "bonds_angstrom": {"O199": 2.073, "O139": 2.075, "O87": 2.079, "O239": 2.086, "O92": 2.185, "O246": 2.207}, "iao_charge": 1.6, "iao_charge_in_the_clean_stack": 1.6}, {"atom": "O89", "bonds_angstrom": {"Hf147": 2.081, "Hf172": 2.119, "Hf174": 2.305}, "bond_angles_degrees": [98.2, 130.6, 130.8], "iao_charge": -0.82, "iao_charge_in_the_clean_stack": -0.81}, {"atom": "Hf173", "bonds_angstrom": {"O139": 2.032, "O136": 2.035, "O229": 2.041, "O64": 2.102, "O210": 2.127, "O243": 2.428}, "iao_charge": 1.53, "iao_charge_in_the_clean_stack": 1.55}, {"atom": "O109", "bonds_angstrom": {"Zn60": 1.932, "Hf171": 1.949, "Hf170": 2.094}, "bond_angles_degrees": [97.3, 123.8, 136.4], "iao_charge": -0.91, "iao_charge_in_the_clean_stack": -0.94}, {"atom": "Hf147", "bonds_angstrom": {"O91": 1.949, "O63": 1.969, "O242": 2.024, "O89": 2.081, "O259": 2.179}, "iao_charge": 1.54, "iao_charge_in_the_clean_stack": 1.51}], "new_bonds_angstrom": {"O64–Hf173": 2.1, "O89–Hf174": 2.3, "Hf146–O248": 2.12, "Hf153–F261": 2.14, "Hf164–F261": 2.31, "Hf168–F261": 2.34}, "broken_bonds_angstrom": {"O64–Hf180": 2.95, "O89–Hf173": 3.08, "O109–Hf147": 3.17, "Hf153–O248": 4.29}, "largest_move_of_a_host_atom_angstrom": {"within 5 Å": 2.05, "beyond": 0.56}, "hirshfeld_spins": {"O73": 0.66, "O248": 0.24}, "hyperfine_couplings_MHz": [{"atom": "O73", "isotope": "O-17", "isotropic": -47.4, "principal_values": [-281.8, 69.2, 70.6]}, {"atom": "O248", "isotope": "O-17", "isotropic": -89.4, "principal_values": [-174.1, -47.2, -47.0]}, {"atom": "O72", "isotope": "O-17", "isotropic": -36.9, "principal_values": [-55.5, -27.6, -27.5]}, {"atom": "Hf164", "isotope": "Hf-177", "isotropic": 26.3, "principal_values": [21.5, 21.9, 35.5]}], "included_correction_for_periodic_images_eV": -0.01, "near_atoms_angstrom": {"F261": [0.0, 0.0, 0.0], "Hf153": [1.44, -0.35, 1.54], "Hf164": [-1.4, -1.25, -1.35], "Hf168": [1.02, 1.7, -1.24], "O248": [-0.31, 0.39, -2.31], "O135": [0.08, 0.9, 2.39], "O120": [2.0, 1.58, 0.57], "O202": [0.8, -2.27, 1.23], "O88": [0.35, -2.37, -1.36], "O127": [2.61, -0.98, -0.16], "O221": [-1.98, -2.07, 0.42], "O239": [-0.74, 2.73, -0.88], "O198": [-2.71, 0.39, -1.39], "Hf163": [1.97, -3.09, -0.21], "Hf146": [-1.79, 1.88, -2.63], "O126": [-1.42, -1.85, 2.98], "O184": [1.07, -1.13, 3.47], "O73": [0.33, 2.12, -3.22], "O199": [-1.82, 3.03, 2.01], "O87": [0.42, 4.06, 1.16], "Hf180": [-1.49, 4.23, 0.35], "Hf159": [-4.42, 1.32, -0.63], "O64": [-3.28, 2.94, -1.6], "Zn57": [0.95, 0.83, -4.54], "O92": [-1.09, -4.68, 0.84], "O229": [-1.86, 3.67, -3.79], "Hf174": [-2.81, -3.02, -3.9], "O139": [-2.02, 5.37, -1.29], "Hf171": [4.51, 2.65, -2.88], "Hf170": [1.89, 5.07, -2.95], "O246": [-3.38, 5.17, 0.99], "O109": [3.23, 3.74, -3.86], "Hf173": [-3.27, 4.7, -2.75], "Hf172": [4.81, -3.79, -1.85], "O242": [3.6, -4.82, -3.22], "O243": [-4.55, -4.98, -1.16], "O210": [-2.38, -4.96, -4.14], "Zn60": [2.38, 3.69, -5.59], "O89": [-4.94, -3.84, -3.56], "O136": [-5.0, 4.06, -3.62], "O91": [4.18, -2.96, -5.72], "Hf147": [4.7, -4.65, -4.91], "O259": [3.07, -5.44, -6.13], "O63": [-5.12, 5.33, -6.12]}}, "higher_forms_without_the_electronic_search": {"r²SCAN": [{"eV_higher": 0.53, "net_spin_moment_mu_B": 1, "new_bonds_angstrom": {"Hf141–F261": 2.13, "Hf153–F261": 2.19}}]}}, {"charge": "−1", "formation_energy_eV": {"HSE06": 0.0, "HISS": 0.26, "r²SCAN": -1.17}, "in_HSE06": {"net_spin_moment_mu_B": 0, "atoms": [{"atom": "F261", "bonds_angstrom": {"Hf159": 2.113, "Hf175": 2.228, "Hf180": 2.529}, "bond_angles_degrees": [97.7, 108.1, 124.1], "iao_charge": -0.49}, {"atom": "O64", "bonds_angstrom": {"Hf146": 2.088, "Hf173": 2.126, "Hf159": 2.211}, "bond_angles_degrees": [98.4, 99.9, 158.5], "iao_charge": -0.81, "iao_charge_in_the_clean_stack": -0.82}, {"atom": "Hf180", "bonds_angstrom": {"O87": 2.085, "O139": 2.093, "O239": 2.094, "O199": 2.115, "O92": 2.205, "O246": 2.206, "F261": 2.529}, "iao_charge": 1.62, "iao_charge_in_the_clean_stack": 1.6}, {"atom": "O89", "bonds_angstrom": {"Hf147": 2.064, "Hf172": 2.143, "Hf174": 2.366}, "bond_angles_degrees": [97.2, 128.3, 133.9], "iao_charge": -0.83, "iao_charge_in_the_clean_stack": -0.81}, {"atom": "Hf173", "bonds_angstrom": {"O139": 2.025, "O136": 2.046, "O229": 2.088, "O64": 2.126, "O210": 2.135, "O243": 2.356}, "iao_charge": 1.54, "iao_charge_in_the_clean_stack": 1.55}, {"atom": "O109", "bonds_angstrom": {"Zn60": 1.921, "Hf171": 1.951, "Hf170": 2.096}, "bond_angles_degrees": [96.8, 121.1, 139.5], "iao_charge": -0.92, "iao_charge_in_the_clean_stack": -0.94}, {"atom": "Hf147", "bonds_angstrom": {"O63": 1.972, "O91": 1.972, "O242": 2.017, "O89": 2.064, "O259": 2.226, "O136": 2.727}, "iao_charge": 1.53, "iao_charge_in_the_clean_stack": 1.51}, {"atom": "Hf159", "bonds_angstrom": {"O131": 2.065, "F261": 2.113, "O140": 2.136, "O129": 2.171, "O198": 2.196, "O64": 2.211, "O217": 2.277}, "iao_charge": 1.61, "iao_charge_in_the_clean_stack": 1.58}], "new_bonds_angstrom": {"O64–Hf173": 2.13, "O89–Hf174": 2.37, "O136–Hf147": 2.73, "Hf159–F261": 2.11, "Hf175–F261": 2.23, "Hf180–F261": 2.53}, "broken_bonds_angstrom": {"O64–Hf180": 3.05, "O89–Hf173": 2.94, "O109–Hf147": 3.14, "Hf159–O214": 3.0}, "largest_move_of_a_host_atom_angstrom": {"within 5 Å": 0.66, "beyond": 0.48}, "included_correction_for_periodic_images_eV": 0.04, "near_atoms_angstrom": {"O248": [0.14, 0.01, -0.33], "Hf153": [1.41, -0.3, 1.39], "Hf164": [-1.26, -1.28, -1.17], "Hf168": [1.0, 1.7, -1.21], "O135": [0.03, 0.92, 2.3], "O202": [0.82, -2.28, 1.18], "O120": [2.09, 1.62, 0.53], "O88": [0.4, -2.5, -1.35], "O127": [2.7, -1.03, -0.17], "O221": [-1.9, -2.17, 0.49], "O198": [-2.59, 0.3, -1.53], "O239": [-0.79, 2.75, -1.0], "F261": [-2.78, 1.89, 0.68], "O184": [1.09, -1.1, 3.39], "Hf163": [2.05, -3.13, -0.2], "Hf146": [-1.9, 1.91, -2.68], "O126": [-1.42, -1.89, 3.0], "O87": [0.4, 3.94, 1.1], "O131": [-4.21, -0.46, 0.61], "O199": [-1.74, 3.26, 2.34], "Hf180": [-1.56, 4.09, 0.4], "Hf159": [-4.34, 1.23, -0.58], "O140": [4.66, 0.74, -0.03], "O64": [-3.44, 2.91, -1.69], "O92": [-1.12, -4.79, 0.85], "Hf175": [-3.63, 2.28, 2.7], "Hf174": [-2.71, -2.98, -3.83], "O229": [-1.9, 3.67, -3.81], "O217": [-5.0, 2.73, 1.0], "O139": [-2.06, 5.26, -1.26], "O129": [-5.37, 0.89, -2.45], "Hf171": [4.51, 2.67, -2.88], "Hf170": [1.9, 5.04, -2.96], "O246": [-3.45, 5.07, 0.99], "O109": [3.22, 3.71, -3.91], "Hf172": [4.82, -3.77, -1.87], "Hf173": [-3.34, 4.75, -2.75], "O210": [-2.33, -4.93, -4.1], "O242": [3.62, -4.86, -3.22], "O243": [-4.56, -4.99, -1.18], "Zn60": [2.31, 3.65, -5.6], "O89": [-4.88, -3.88, -3.58], "O136": [-5.04, 4.12, -3.69], "O91": [4.17, -3.03, -5.68], "Hf147": [4.76, -4.74, -4.88], "O259": [3.08, 5.5, -6.12], "O63": [-5.13, 5.28, -6.18]}}, "change of HSE06's formation energy in a cell of twice the area, eV": 0.07, "higher_forms_without_the_electronic_search": {"r²SCAN": [{"eV_higher": 1.12, "net_spin_moment_mu_B": 0, "new_bonds_angstrom": {"Hf164–F261": 2.09, "Hf166–O221": 2.29, "Hf176–F261": 2.27}}, {"eV_higher": 1.56, "net_spin_moment_mu_B": 0, "new_bonds_angstrom": {"Hf141–F261": 2.16, "Hf153–F261": 2.16, "Hf166–O184": 2.77}}, {"eV_higher": 1.72, "net_spin_moment_mu_B": 0, "new_bonds_angstrom": {"O64–Hf173": 2.09, "O73–Hf170": 2.34, "O89–Hf174": 2.27, "Hf146–O248": 2.08, "Hf153–F261": 2.15, "Hf164–F261": 2.29, "Hf168–F261": 2.3, "Hf171–O255": 2.43}, "broken_bonds_angstrom": {"Zn57–O193": 3.09, "O64–Hf180": 2.85, "O89–Hf173": 3.14, "O109–Hf147": 3.31, "O129–Hf179": 2.88, "O140–Hf179": 2.86, "Hf153–O248": 4.36, "Hf154–O217": 2.87}}]}}], "charges_tried_and_not_held": {"HSE06": {"+2": "the charge or a change of bonds went elsewhere in the stack"}, "HISS": {"0": "the charge or a change of bonds went elsewhere in the stack"}}, "agreement_of_the_functionals": {"values_of_U_of_one_sign": "1 of 1", "formation_energies_of_one_sign": "2 of 3"}, "run_times": ["r²SCAN relaxation in our DFT code (260 atoms): 227 s on 16 vCPUs (AMD EPYC).", "search of the defect's forms with the learned potential PET-MAD, 2 runs (261 atoms): 574 to 604 s each on 16 vCPUs (AMD EPYC).", "r²SCAN single point with a search for lower states in our DFT code (260 atoms): 201 s on 32 vCPUs (AMD EPYC).", "r²SCAN rough single points on the proposed forms in our DFT code, 4 runs (261 atoms): 183 to 339 s each on 16 vCPUs (AMD EPYC 9755, Intel Xeon 6975P-C).", "r²SCAN relaxation in our DFT code, 20 runs (260 to 261 atoms): 15 to 32 s each on one H100.", "relaxations with a learned potential, and not DFT, 6 runs (261 atoms): 10 to 30 s each on one shared H100.", "r²SCAN single point with a search for lower states in our DFT code, 4 runs (261 atoms): 19 to 22 s each on one H100.", "HSE06 relaxation in our DFT code (260 atoms): 405 s on 32 vCPUs (AMD EPYC).", "HSE06 single point with a search for lower states in our DFT code (260 atoms): 1,134 s on 32 vCPUs (AMD EPYC).", "HSE06 relaxation in our DFT code, 9 runs (261 to 521 atoms): 25 to 193 s each on one H100.", "HSE06 single point with a search for lower states in our DFT code, 3 runs (261 atoms): 65 to 68 s each on one H100.", "HISS single point with a search for lower states in our DFT code, 3 runs (261 atoms): 86 to 178 s each on one H100.", "HISS single point with a search for lower states in our DFT code (260 atoms): 1,857 s on 32 vCPUs (Intel Xeon).", "TASK single point with a search for lower states in our DFT code, 3 runs (261 atoms): 19 to 32 s each on one H100.", "TASK single point with a search for lower states in our DFT code (260 atoms): 219 s on 32 vCPUs (AMD EPYC).", "HSE06 relaxation in our DFT code (520 atoms): 54 s on one H200."]}